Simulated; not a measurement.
{"formula": "Hf2CoAl8", "space_group": "P4/mmm", "property": "electric field gradients and quadrupole couplings", "method": {"name": "r²SCAN", "program": "dft", "known_error": "In our tests on 74 crystals, 83 quadrupole couplings of various elements lay typically 10% from the measured ones, and within 25% four times in five, though small ones can be far off."}, "notes": ["The gradients are for atoms at rest. Vzz is the tensor's principal value of largest size. A coupling is the size of eQVzz/h, for the isotope's tabulated quadrupole moment Q (Stone, IAEA, INDC(NDS)-0833, 2021). A site's number counts its element's sites in the structure's order.", "Spin–orbit coupling is left out, which can move the gradients at and beside Hf. In our tests it moved some heavy elements' by next to nothing, and Bi's in Bi₂Se₃ by over half.", "The remaining notes are on the crystal's structure and ground state.", "r²SCAN puts the magnetic metals Cr, Fe and Co too low in energy beside many of their compounds, so one that has been made can seem unstable, most of all where that element is among its competing phases."], "caution": "Some of these results are doubtful; see the notes after them.", "structure": {"cell": {"a": 4.074, "c": 10.676}, "sites": [["Hf", "2g", 0, 0, 0.3107], ["Co", "1a", 0, 0, 0], ["Al", "2e", 0, 0.5, 0.5], ["Al", "2h", 0.5, 0.5, 0.3084], ["Al", "4i", 0, 0.5, 0.1206]], "relaxed_in": "r²SCAN", "starting_structure": "a calculated one from the Alexandria database"}, "values": {"sites": {"Hf": {"Vzz_1e21_V_per_m2": -3.27, "asymmetry": 0.0, "isotope": "177Hf", "quadrupole_coupling_size_MHz": 266, "highest_NQR_line_MHz": 57.0}, "Co": {"Vzz_1e21_V_per_m2": 2.85, "asymmetry": 0.0, "isotope": "59Co", "quadrupole_coupling_size_MHz": 29.0, "highest_NQR_line_MHz": 6.21}, "Al1": {"Vzz_1e21_V_per_m2": 2.53, "asymmetry": 0.16, "Vzz_axis": "at right angles to c", "isotope": "27Al", "quadrupole_coupling_size_MHz": 8.98, "highest_NQR_line_MHz": 2.68}, "Al2": {"Vzz_1e21_V_per_m2": 1.96, "asymmetry": 0.0, "Vzz_axis": "along c", "isotope": "27Al", "quadrupole_coupling_size_MHz": 6.95, "highest_NQR_line_MHz": 2.08}, "Al3": {"Vzz_1e21_V_per_m2": 3.98, "asymmetry": 0.49, "Vzz_axis": "at right angles to c", "isotope": "27Al", "quadrupole_coupling_size_MHz": 14.1, "highest_NQR_line_MHz": 4.06}}}, "ground_state": {"method": "r²SCAN", "program": "dft", "energy_above_hull_meV_per_atom": 6, "magnetic_order": "none"}, "notes_on_the_results": {"notes": ["By Löwdin's projections, Al1's p orbital along the axis of Vzz holds 0.63 electrons, and the two across it 0.78 each on average; Al2's p orbital along the axis of Vzz holds 0.67 electrons, and the two across it 0.77 each on average; Al3's p orbital along the axis of Vzz holds 0.59 electrons, and the two across it 0.80 each on average. These counts move charge from anions to cations, so they compare only between sites with like neighbours, and to about 0.03 electron. In our tests such counts followed large changes of a gradient, but not always those of about 10%.", "At Hf and Co, a coarser mesh of k-points may change the gradient by up to a quarter, or by 0.04 × 10²¹ V/m² where it is small."]}, "run_times": {"this_property": ["r²SCAN single point with electric field gradients (11 atoms, 1,024 k-points): 9 s on 16 vCPUs (AMD EPYC).", "r²SCAN single point with electric field gradients (11 atoms, 486 k-points): 16 s on 4 vCPUs (AMD EPYC).", "r²SCAN single point (11 atoms, 486 k-points): 20 s on 4 vCPUs (AMD EPYC).", "Together these used 4.8 vCPU-minutes."]}}